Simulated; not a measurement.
{"formula": "Li2MoO3", "space_group": "C2/m", "property": "effective masses", "method": {"name": "r²SCAN+U without spin–orbit coupling or phonons, as the bare bands' conductivity masses, averaged over each edge's carriers at 300 K", "program": "The DFT code and BoltzTraP2 26.3.1"}, "notes": ["A carrier's mass is the harmonic mean over directions.", "The distance to the next band is the least at one k-point, among the states within 0.1 eV of the edge.", "The moments are held in their order, which a real crystal may have lost at 300 K. Another order, even of nearly the same energy, can halve or double a heavy mass.", "These masses can depend strongly on the U, and with the same U two codes differed by a quarter in one of our tests. Real carriers in such a crystal may hop as small polarons, which are left out.", "The remaining notes are on the crystal's structure and ground state.", "The gap in r²SCAN+U may be too narrow, but a U on Mo or W can also open a gap in a crystal that is really a metal.", "r²SCAN+U can choose the wrong magnetic order, or give one to a crystal that really has none."], "caution": "Some of these results are doubtful; see the notes after them.", "structure": {"cell": {"a": 5.159, "b": 8.881, "c": 5.217, "beta": 110.19}, "sites": [["Li", "2a", 0, 0, 0], ["Li", "2d", 0, 0.5, 0.5], ["Li", "4g", 0, 0.3437, 0], ["Mo", "4h", 0, 0.1751, 0.5], ["O", "4i", 0.2283, 0, 0.725], ["O", "8j", 0.2448, 0.3264, 0.744]], "relaxed_in": "r²SCAN+U (U = 2.7 eV on Mo)", "starting_structure": "a calculated one from the Materials Project"}, "values": {"electron_mass_mₑ": 1.6, "electron_masses_by_direction_mₑ": {"along b": 1.3, "at 8° from [101]": 1.4, "at 7° from [10−1]": 3.1}, "electron_density_of_states_mass_mₑ": 1.6, "effective_density_of_conduction_states_at_300_K_per_cm3": 5.2e+19, "distance_to_the_next_conduction_band_of_its_spin_eV": 0.17, "hole_mass_mₑ": 4.8, "hole_masses_by_direction_mₑ": {"along a": 2.0, "along b": 8.8, "normal to the ab plane": 44}, "hole_density_of_states_mass_mₑ": 9.5, "effective_density_of_valence_states_at_300_K_per_cm3": 7.4e+20, "distance_to_the_next_valence_band_of_its_spin_eV": 0.0}, "ground_state": {"method": "r²SCAN+U", "program": "dft", "energy_above_hull_meV_per_atom": 11, "magnetic_order": "antiferromagnetic"}, "notes_on_the_results": {"notes": ["Two bands of one spin meet at the valence top, to within 5 meV.", "The magnetic cell is twice as large as the crystal's primitive cell. That folds the bands, so the next band can be the same one, brought from another wavevector.", "The remaining notes are on the crystal's structure and ground state.", "The crystal's relaxation began in space group P-1 with 12 atoms in the primitive cell, and ended within 0.03 Å of the higher symmetry of space group C2/m.", "A U works against bonds between atoms of Mo or W, and favours moments in their place. In this crystal, atoms of Mo or W have moments, and their polyhedra share edges or faces. Not all such neighbours really bond. But if these do, their moments, their couplings and the gap may be false, and a form with shorter bonds may be more stable. An oxide may also seem much more stable than it is: of 36 with such moments, the U lowered the energy above the hull in 28, and by over 100 meV per atom in 11."], "on_the_method": {"known_error": "We have no test on magnets or on bands as narrow as its holes', whose masses depend strongly on the functional and the U, and whose real carriers often hop as small polarons."}}, "run_times": {"this_property": ["r²SCAN+U single point with band energies, 6 runs (24 atoms, 192 k-points, spin-polarised): from 17 s (bands at 174 k-points) to 94 s (bands at 292 k-points) on 16 vCPUs, summing to 5.3 min.", "BoltzTraP2, band interpolation and Boltzmann transport (24 atoms, 12 bands, 566 irreducible k-points): 13 s on 4 vCPUs (Intel Xeon).", "Together these used 85 vCPU-minutes."]}}